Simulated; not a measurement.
{"formula": "Ba2IrO5", "space_group": "Pnma", "property": "dielectric response", "method": {"name": "r²SCAN finite displacements for the vibrations and the Born charges, by forces and Berry phases, and HSE06 perturbation theory for the electronic permittivity, at 0 K, in its magnetic order", "program": "dft", "known_error": "In our tests of this method on magnetic insulators in which HSE06 gave a value, most of them with a U, the electronic permittivity was typically 5% from the measured one (12 crystals, whose mean errors reached 10%), and the static one typically 7% (15, many measured at room temperature, whose mean errors reached 21%), but no tested crystal had a moment on a 4d or 5d metal."}, "notes": ["Perturbation theory here doesn't take r²SCAN with spin, so the electronic permittivity is HSE06's, on the same structure.", "The indices and the reflectance, at normal incidence, hold well below the gap and above the vibrations, and the polarisability is by Clausius and Mossotti's relation. A single permittivity is a mean over directions, and the single index and the reflectance follow from the mean electronic permittivity. The principal indices are listed lowest first, and the birefringence is their spread.", "Tensors have x along a and y in the plane of a and b, and a Born tensor is that of the atom at its site's listed position, with a row for each direction of the field. An element's sites are numbered in the structure's order.", "The listed frequencies are harmonic, at Γ and transverse, with each degenerate set given once. Stability away from Γ wasn't calculated.", "The values leave out spin–orbit coupling.", "The remaining notes are on the crystal's structure and ground state.", "With spin–orbit coupling a gap in r²SCAN is usually too narrow, so it needn't be nearer the real one than the gap without.", "The magnetic orders were compared without spin–orbit coupling, which is strong on Ir, and can change which is lowest.", "r²SCAN can choose the wrong magnetic order, or give one to a crystal that really has none."], "caution": "Some of these results are doubtful; see the notes after them.", "structure": {"cell": {"a": 7.348, "b": 5.684, "c": 11.553}, "sites": [["Ba", "4c", 0.0165, 0.25, 0.2128], ["Ba", "4c", 0.3358, 0.25, 0.9202], ["Ir", "4c", 0.3307, 0.25, 0.5637], ["O", "4a", 0, 0, 0], ["O", "4c", 0.2077, 0.25, 0.4127], ["O", "4c", 0.4752, 0.25, 0.6985], ["O", "8d", 0.1803, 0.0092, 0.6182]], "relaxed_in": "r²SCAN", "starting_structure": "a calculated one from the Alexandria database"}, "values": {"static_permittivity": 19.4, "electronic_permittivity": 5.23, "ionic_permittivity": 14.2, "refractive_index": 2.29, "principal_refractive_indices": [2.245, 2.257, 2.355], "birefringence": 0.11, "reflectance_below_the_gap": 0.153, "electronic_polarisability_Å3_per_formula_unit": 16.8, "static_permittivity_tensor": [[21.5, 0, 0], [0, 21.4, 0], [0, 0, 15.4]], "electronic_permittivity_tensor": [[5.09, 0, 0], [0, 5.55, 0], [0, 0, 5.04]], "born_charges_e": [{"site": "Ba1", "mean": 3.12, "tensor": [[2.36, 0, -0.05], [0, 3.24, 0], [-0.04, 0, 3.75]]}, {"site": "Ba2", "mean": 2.84, "tensor": [[3.33, 0, -0.66], [0, 2.71, 0], [-0.39, 0, 2.47]]}, {"site": "Ir", "mean": 6.15, "tensor": [[5.91, 0, -0.15], [0, 7.38, 0], [-0.03, 0, 5.18]]}, {"site": "O1", "mean": -2.67, "tensor": [[-2.45, 1.37, -0.68], [2.2, -4.01, 1.11], [-0.68, 0.62, -1.56]]}, {"site": "O2", "mean": -2.48, "tensor": [[-2.31, 0, -1.2], [0, -1.97, 0], [-0.72, 0, -3.16]]}, {"site": "O3", "mean": -2.28, "tensor": [[-1.92, 0, -0.73], [0, -1.72, 0], [-0.86, 0, -3.19]]}, {"site": "O4", "mean": -2.34, "tensor": [[-2.46, -1.02, 0.55], [-0.85, -2.82, 0.53], [0.57, 0.62, -1.74]]}], "infrared_active_frequencies_cm-1": [47, 64, 78, 87, 99, 100, 107, 113, 114, 124, 125, 126, 132, 144, 147, 159, 275, 286, 288, 293, 325, 339, 339, 359, 363, 365, 383, 389, 393, 394, 526, 536, 549, 598, 634, 639, 662, 666, 728, 737], "permittivity_that_each_adds": [0.0, 1.51, 0.05, 0.03, 0.13, 0.41, 1.86, 1.23, 0.1, 1.46, 0.01, 0.96, 0.21, 0.48, 0.12, 0.21, 0.6, 0.07, 0.09, 0.71, 0.88, 0.71, 0.05, 0.0, 0.33, 0.0, 0.12, 0.03, 0.01, 0.07, 0.12, 0.29, 0.46, 0.41, 0.2, 0.26, 0.01, 0.0, 0.02, 0.0], "other_optical_frequencies_cm-1": [36, 51, 55, 75, 76, 77, 82, 83, 96, 100, 102, 103, 108, 116, 128, 129, 132, 138, 148, 151, 166, 167, 168, 189, 199, 243, 246, 251, 264, 274, 297, 306, 312, 324, 324, 329, 335, 339, 362, 370, 376, 383, 403, 533, 535, 549, 634, 635, 636, 636, 672, 732, 732], "highest_polar_longitudinal_frequency_cm-1": 742}, "ground_state": {"method": "r²SCAN", "program": "dft", "energy_above_hull_meV_per_atom": 0, "magnetic_order": "antiferromagnetic"}, "notes_on_the_results": {"notes": ["Of the 14.2 that the ions add to the mean permittivity, 1.86 comes from the vibration at 107 cm⁻¹ (kinetic energy 49% Ba, 34% Ir and 17% O), 1.51 from that at 64 cm⁻¹ (93% Ba) and 1.46 from that at 124 cm⁻¹ (62% Ba, 28% Ir and 11% O). The polar vibrations' mean frequency, weighted by what each adds and taken over inverse squares, is 123 cm⁻¹.", "The lowest optical vibration's kinetic energy is 56% Ba, 24% O and 20% Ir, and the highest one's 98% O.", "Where the gap without exact exchange is narrow or closed, as it is here, HSE06's electronic permittivity can be far off.", "The structure's symmetry forbids piezoelectricity.", "For comparison, the crystal was relaxed again and calculated wholly in PBEsol, with a U of 2.5 eV on Ir. Its volume there is 2.7% smaller. That gives a mean electronic permittivity of 8.32 and a static one of 23.6, with the lowest vibration at 36 cm⁻¹. That relaxation, and any run in PBEsol with phonons or Berry phases, count in this record's times, but not in its values.", "The remaining notes are on the crystal's structure and ground state.", "The ground state's band edges weren't searched for again with spin–orbit coupling, so its gap with that may be too wide.", "Without a U, the gap in r²SCAN of a compound with moments on an open d shell can be several times too narrow."]}, "run_times": {"this_property": ["r²SCAN finite-difference Γ-point phonons with their ground state (32 atoms, 48 k-points, spin-polarised): 59 min on 16 vCPUs (AMD EPYC).", "r²SCAN single point with Berry-phase polarisation, 30 runs (32 atoms, 140 k-points, spin-polarised): 3.7 to 12 min each on 16 vCPUs (AMD EPYC), summing to 3.4 h.", "HSE06 single point (32 atoms, 16 k-points, spin-polarised): 1.8 min on 16 vCPUs (AMD EPYC).", "HSE06 DFPT permittivity and Born charges with their ground state (32 atoms, 16 k-points, spin-polarised): 53 min on 32 vCPUs (AMD EPYC).", "PBEsol+U single point (32 atoms, 24 k-points, spin-polarised): 39 s on 4 vCPUs (AMD EPYC).", "PBEsol+U single point, 2 runs (32 atoms, spin-polarised): 39 s (80 k-points) and 40 s (96 k-points) on 16 vCPUs (AMD EPYC).", "PBEsol+U relaxation (32 atoms, 48 k-points, spin-polarised, 6 steps): 47 s on 16 vCPUs (AMD EPYC).", "PBEsol+U single point with band energies, 3 runs (32 atoms, 80 k-points, spin-polarised): from 53 s (bands at 7 k-points) to 98 s (bands at 87 k-points) on 16 vCPUs (AMD EPYC), summing to 3.6 min.", "PBEsol+U DFPT Γ-point phonons, permittivity and Born charges with their ground state (32 atoms, 80 k-points, 320-point k-mesh for the field's response in a reduced basis, spin-polarised): 1.9 h on 32 vCPUs (AMD EPYC).", "Together these used 160 vCPU-hours."]}}